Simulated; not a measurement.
{"formula": "ZnNiF4", "space_group": "Cmmm", "property": "Bader charges", "method": {"name": "r²SCAN+U (U = 2.4 eV on Ni), with Bader's analysis of the density", "program": "our DFT code", "known_error": "In our tests on over 100 crystals, our DFT code's and VASP's mean charges of an element differed by 0.01 e in the median, and by about 0.3 e at most, in perchlorates, where our DFT code's match a calculation with all the electrons."}, "notes": ["A Bader charge is not an oxidation state: in a salt it's usually smaller, and in an alloy it also counts how the atoms share the space.", "Our own script averages the atoms' charges, and gives any maximum of the density on a bond between two like atoms of a non-metal or metalloid to those atoms.", "The remaining notes are on the crystal's structure and ground state.", "In our tests on five chlorides and bromides, the gap in r²SCAN with a U was up to 1.5 eV too narrow. We have tested no fluoride, whose gap may be several eV too narrow.", "r²SCAN+U can choose the wrong magnetic order, or give one to a crystal that really has none."], "structure": {"cell": {"a": 6.63, "b": 6.62, "c": 3.101}, "sites": [["Zn", "2a", 0, 0, 0], ["Ni", "2c", 0.5, 0, 0.5], ["F", "4g", 0.3048, 0, 0], ["F", "4j", 0, 0.1981, 0.5]], "relaxed_in": "r²SCAN+U (U = 2.4 eV on Ni)", "starting_structure": "a calculated one from the Open Quantum Materials Database"}, "values": {"mean_charges_e": {"Zn": 1.53, "Ni": 1.51, "F": -0.76}, "mean_basin_volumes_Å3": {"Zn": 8.5, "Ni": 8.9, "F": 12.7}}, "ground_state": {"method": "r²SCAN+U", "program": "our DFT code", "energy_above_hull_meV_per_atom": 2, "magnetic_order": "antiferromagnetic"}, "run_times": {"this_property": ["Our DFT code, r²SCAN+U single point with Bader charges (12 atoms, 256 k-points, spin-polarised): 24 s on 16 vCPUs (AMD EPYC)."]}}